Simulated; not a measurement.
{"formula": "BaHfN2", "space_group": "P4/nmm", "property": "Seebeck coefficient against doping and temperature", "of": {"carriers": "electrons"}, "method": {"name": "Boltzmann equation at a constant relaxation time, on r²SCAN's bands with spin–orbit coupling", "program": "The DFT code and BoltzTraP2 26.3.1", "known_error": "In our only tests with gaps over 1 eV in r²SCAN, on three oxides and TiCoSb, whose gaps reach 2.2 eV, it fell short of all 14 measured coefficients, typically by a third. Our checks add no k-points between the lines that a note describes, so a value can occasionally be off by several times what they show, above all where many bands cross near an edge, as in a supercell."}, "notes": ["Each mass is that of one parabolic band with as many electrons and the same conductivity or Seebeck coefficient.", "While one sign of carrier conducts, the coefficient depends on how the relaxation time changes with energy, and not on its length. The second set of values has scattering in proportion to the density of states, which in doped crystals missed measurements by more, nearly always falling short, and sometimes had the wrong sign.", "Doping only moves the Fermi level in the static crystal's bands, which is crude at 10²¹ per cm³. Phonon drag and polarons are left out, and whether the crystal can be so doped or so heated isn't calculated.", "The remaining notes are on the crystal's structure and ground state.", "The gap in r²SCAN is typically 20 to 30% too narrow, by our tests."], "caution": "Some of these results are doubtful; see the notes after them.", "structure": {"origin_choice": 2, "cell": {"a": 4.132, "c": 8.394}, "sites": [["Ba", "2c", 0.25, 0.25, 0.3486], ["Hf", "2c", 0.25, 0.25, 0.9145], ["N", "2a", 0.75, 0.25, 0], ["N", "2c", 0.25, 0.25, 0.679]], "relaxed_in": "r²SCAN", "starting_structure": "a calculated one from the Materials Project"}, "values": {"net_doping_per_cm3": [1e+18, 1e+19, 1e+20, 1e+21], "seebeck_coefficient_microvolt_per_K": {"300 K": [-457, -259, -78, -31], "600 K": [-527, -329, -143, -59], "900 K": [-580, -382, -194, -86]}, "seebeck_coefficient_with_scattering_by_density_of_states_microvolt_per_K": {"300 K": [-450, -251, -58, 25], "600 K": [-500, -301, -103, 15], "900 K": [-533, -335, -138, 1]}, "seebeck_coefficient_by_axis_microvolt_per_K": {"a": {"300 K": [-457, -259, -78, -25], "600 K": [-526, -328, -141, -50], "900 K": [-576, -379, -190, -75]}, "c": {"300 K": [-728, -559, -365, -117], "600 K": [-802, -599, -351, -165], "900 K": [-832, -631, -412, -195]}}, "conductivity_over_relaxation_time_1e18_per_ohm_m_s": {"300 K": [0.085, 0.85, 8.0, 53], "600 K": [0.08, 0.8, 7.6, 52], "900 K": [0.074, 0.74, 7.0, 50]}, "conductivity_over_relaxation_time_by_axis_1e18_per_ohm_m_s": {"a": {"300 K": [0.13, 1.3, 12, 74], "600 K": [0.12, 1.2, 11, 71], "900 K": [0.11, 1.1, 10, 68]}, "c": {"300 K": [7.5e-05, 0.0008, 0.037, 9.2], "600 K": [0.00085, 0.0091, 0.17, 12], "900 K": [0.0027, 0.028, 0.38, 13]}}, "undoped_seebeck_coefficient_microvolt_per_K": {"900 K": -382}, "undoped_seebeck_coefficient_with_scattering_by_density_of_states_microvolt_per_K": {"900 K": -834}, "undoped_seebeck_coefficient_by_axis_microvolt_per_K": {"a": {"900 K": -398}, "c": {"900 K": 292}}, "undoped_conductivity_over_relaxation_time_1e18_per_ohm_m_s": {"900 K": 0.00063}, "undoped_conductivity_over_relaxation_time_by_axis_1e18_per_ohm_m_s": {"a": {"900 K": 0.00092}, "c": {"900 K": 4.5e-05}}, "undoped_carriers_of_each_sign_per_cm3": {"900 K": 6100000000000000.0}, "fermi_level_above_the_conduction_band_bottom_eV": {"300 K": [-0.08, -0.02, 0.09, 0.43], "600 K": [-0.21, -0.09, 0.07, 0.41], "900 K": [-0.35, -0.17, 0.04, 0.39]}, "conductivity_mass_in_electron_masses": {"300 K": [0.33, 0.33, 0.35, 0.54], "600 K": [0.35, 0.35, 0.37, 0.55], "900 K": [0.38, 0.38, 0.4, 0.57]}, "seebeck_mass_in_electron_masses": {"300 K": [0.75, 0.73, 0.58, 1.0], "600 K": [0.65, 0.64, 0.61, 0.99], "900 K": [0.65, 0.65, 0.66, 1.0]}, "highest_power_factor_over_relaxation_time_1e10_W_per_m_K2_s": {"300 K": 7.0, "600 K": 18, "900 K": 37}, "doping_at_that_power_factor_per_cm3": {"300 K": 3e+19, "600 K": 1e+21, "900 K": 1e+21}, "seebeck_coefficient_at_that_power_factor_microvolt_per_K": {"300 K": -165, "600 K": -59, "900 K": -86}, "with_a_coefficient_of_at_least_100_microvolt_per_K": {"highest_power_factor_over_relaxation_time_1e10_W_per_m_K2_s": {"600 K": 16, "900 K": 32}, "doping_at_that_power_factor_per_cm3": {"600 K": 9e+19, "900 K": 6e+20}, "seebeck_coefficient_at_that_power_factor_microvolt_per_K": {"600 K": -151, "900 K": -100}}, "gap_of_these_bands_eV": 1.6}, "ground_state": {"method": "r²SCAN", "program": "dft", "energy_above_hull_meV_per_atom": 0, "magnetic_order": "none"}, "notes_on_the_results": {"notes": ["The bands have a gap of 1.60 eV, against a gap of 1.67 eV without spin–orbit coupling.", "Within 0.3 eV of their bottom, the conduction bands have minima at Γ (one valley) and at Γ (one valley, 0.14 eV higher).", "The sums count the calculated bands' states within 1.2 eV of the band edges, with BoltzTraP2's limit on the Fermi function's argument (fd._FD_XMAX) set to 60. For the second set, our script finds the mean squared velocity at each energy in bins of 0.005 meV, on up to eight randomly shifted k-meshes.", "BoltzTraP2 interpolated the bands from 341 k-points that symmetry leaves distinct, and misses further points near the edges by about 1 meV. The crystal's lattice planes lie up to 8.4 Å apart, so each k-point near a band edge was put on a line of 12 across the zone, at right angles to those planes. As a check, the sums were repeated with lines of half as many, and with a Fourier series that is smoother from one line to the next, each time with other random shifts. That changes the given tables of Seebeck coefficients and conductivities by 3% or less, with a coefficient's size taken as at least 86 μV/K and at most 500.", "The undoped values hang on the gap, and the coefficient above all on the assumption that electrons and holes have the same relaxation time. At 900 K they hold only for a perfect crystal, since a real one's defects can outnumber so few carriers. At 300 and 600 K so few carriers cross the gap that they aren't given.", "The values without an axis are for grains of all orientations side by side. It can conduct under 5% as well along c as it does at best, so the coefficient there is of little use.", "The highest power factor is sought among the dopings of 10¹⁷ to 10²¹ per cm³ that give the coefficient the carriers' own sign, and leave the Fermi level within 0.5 eV of the gap. At 600 and 900 K it is still rising at one of those limits. At 600 and 900 K its coefficient is under 100 μV/K in size, so the carriers' own conduction of heat would leave a poor thermoelectric."]}, "run_times": {"this_property": ["r²SCAN+SOC single point with band energies, 3 runs (8 atoms, 64 k-points): from 14 s (bands at 40 k-points) to 19 s (bands at 76 k-points) on 16 vCPUs (AMD EPYC), summing to 49 s.", "r²SCAN+SOC single point with band energies (8 atoms, 64 k-points, bands at 154 k-points): 3.4 min on 4 vCPUs (Intel Xeon).", "BoltzTraP2, band interpolation and Boltzmann transport, 3 runs (8 atoms, 9 bands): from 16 s to 19 s (both of those: 341 irreducible k-points) on 4 vCPUs (AMD EPYC), summing to 53 s.", "BoltzTraP2, band interpolation and search for valleys (8 atoms, 9 bands, 193 irreducible k-points): 4 s on 4 vCPUs (Intel Xeon).", "Together these used 30 vCPU-minutes."]}}